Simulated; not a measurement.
{"defect": "a vacancy of O", "place": "6.1 Å from the electrode's outer plane at interface 2, in the amorphous HfO₂", "stack": "amorphous HfO₂ between TaN(001) electrodes with 4.8 more O per nm²", "series": ["A vacancy of O, in a stack of amorphous HfO₂ between TaN(001) electrodes with 4.8 more O per nm², by its depth"], "model": "The clean cell has 313 atoms and an area of 126 Å², with sides of 11.2 and 11.2 Å. It repeats the electrode and the oxide with no vacuum, so it's a shorted capacitor with two interfaces, whose outer planes of metal are 19.8 Å apart. The electrode is 5 atomic planes of stoichiometric rock-salt TaN(001). It has r²SCAN's lattice. The oxide has 6 O atoms beyond its formula for each interface. So thin a glass lies partly in layers along the electrodes. The learned potential PET-MAD melted the oxide and cooled it over 19 ps to its bulk's density, with springs that kept the electrode whole and the layers from mixing. r²SCAN took the lowest of 3 such stacks, tried 14 local disturbances on it (none of the last round lowered it by over 0.06 eV), and relaxed its atoms and period. It is one model, and a real interface has many structures. A barrier comes from a straight line through the oxide's inner potentials, extended towards the metal, though in a glass they can bend. ", "method": "Plane-wave PAW DFT, with waves that fade out about a cutoff of 510 eV and end at 561, a shifted 2×2×1 k-mesh and 0.2 eV of Gaussian smearing, extrapolated to none. The meta-GGA r²SCAN and the screened hybrid HSE06 each relaxed all the atoms, and the meta-GGA LAK is a single point on r²SCAN's structures. Each functional's last run had a search for lower electronic states, and a free spin unless a note says otherwise. A hybrid gives the oxide the widest gap of these, and is the least suited to the metal. The learned potential PET-MAD relaxed 9 starts at this site. r²SCAN relaxed 3 of the resulting forms and the unrelaxed site, and then the lowest with its ions moved as for a higher and a lower charge. HSE06 began from r²SCAN's lowest, from any near rival of another charge, from the unrelaxed site, and with those moves if a level lay near the Fermi level. Before r²SCAN's lowest form was chosen, another learned potential relaxed 64 distortions of the best so far, and r²SCAN relaxed 1 of the new forms that it gave. The lattice is the clean stack's. Every formation energy includes r²SCAN's step to a 4×4×1 mesh, which is −0.03 eV. The oxide's band edges are its bulk's in the same functional, lined up by the potential at its inner atoms. A glass's lie in the tails of its bands. The cell is neutral, so any charge on the defect comes from the electrodes, whose Fermi level sets it. Every value is for this cell's 8.0 × 10¹³ defects per cm², with no correction to a lone defect. Inside the oxide that density favours smaller charges, lowers a positive defect's levels and raises a negative one's. No value has vibrations or temperature.", "known_errors": "Against 10 measured barriers for electrons, in stacks with stoichiometric interfaces, HSE06 was 1.34 eV off on average (42% of their size), mostly too low. That failed our check, as it did no better between like cases than predicting no change. Against 8 measured barriers for electrons, in stacks with oxidised interfaces, HSE06 was 0.80 eV off on average (25% of their size), mostly too low. That failed our check, as it did no better between like cases than predicting no change. A defect's shift of the barrier had the measured sign in 9 of 9 cases in HSE06, as a median over sites, though 7 of those medians were under 0.1 eV. No formation energy or size of a shift was checked. Where this model's barriers differ from a real gate's, a defect inside the oxide can take another charge there, and its energy differs by about its charge times that. In r²SCAN, doubling the cell's area (at one k-point) lowered the formation energies of charged defects inside the oxide by 0.07 to 0.21 eV in HfO₂ (four cases, averaging 3.5% of their mean size) and by 0.4 to 0.5 eV in SiO₂ (three, 23%). It moved two in amorphous Al₂O₃ by −0.1 and +0.7 eV, the second of which had rebuilt the small cell's glass, and two at an interface by up to 0.06 eV. A harder search, from other random starts, agreed within 0.02 eV in 22 of 23 sampled cases, and lowered one O vacancy in a glass by 1.4 eV (23%). Both used only PET-MAD. Further starts from another learned potential lowered 5 of 50 cases by over 0.1 eV, by a median of 0.4 eV (19%) and up to 4.8, and the method says whether this case had those. No search annealed, so a lower form can still be missed, above all in a glass.", "notes": ["In HSE06 and r²SCAN the bonding also changed over 5 Å from the defect (6 bonds), which is particular to this model, and the bands' shifts include that dipole.", "By a continuum model that is good to about a factor of two, with a charge of +2 its periodic copies raise the formation energy by roughly 0.1 eV, against a lone defect's between the same electrodes."], "conventions": "A formation energy exchanges atoms with O₂ molecules. Edges and peaks count from the Fermi level, and the near atoms' places from the defect, with z rising through the oxide from interface 1 to 2. The barrier runs from the Fermi level to the oxide's conduction edge, and HSE06's is for its own relaxed stack. The bands' shift fades towards a far electrode because the two are shorted. A peak is one in the density of Kohn–Sham states on the oxide's atoms near the defect, between −5 and +2.8 eV, and isn't a charge transition level. An orbital of both spins that lay wholly on those atoms would count as two states. The defect's charge state counts from the clean site, and is inferred from the count of electrons, the spin and the electrode's gain of Bader electrons, where those agree. Other charge states are given if they were found within 0.7 eV in r²SCAN, or 0.35 in HSE06. The electrode's gain is a tenth to four fifths of the charge, since the oxide's polarisation offsets part of it, and its outer layer can take part. The energy of moving this site's O atom elsewhere is the vacancy's formation energy plus that of the O in its new place, in a separate cell with r²SCAN's structure, so the two don't interact. A negative scavenging energy means that the electrode's interior would take it. An O that is added at the interface often takes another's site and pushes that one along it or into the oxide, so its energy depends on this model's structure.", "the_site_in_the_clean_stack_in_r²SCAN": [{"atom": "O186", "bonds_angstrom": ["Hf 2.00", "Hf 2.04", "Hf 2.27"], "bader_charge": -1.31}], "formation_energy_eV": {"HSE06": 5.05, "LAK": 4.96, "r²SCAN": 5.32}, "inferred_charge_state": {"HSE06": "+2", "LAK": "+2", "r²SCAN": "+2"}, "other_charge_states_found_eV_higher": {"HSE06": {"+1": 0.16}, "LAK": {"+1": 0.3}, "r²SCAN": {"+1": 0.26}}, "scavenging_energies_eV": {"in a vacancy of N that the electrode already has": {"HSE06": 3.51, "LAK": 3.32, "r²SCAN": 3.41}}, "moving_its_O_to_the_nearer_interface_eV": {"HSE06": 2.52, "LAK": 2.07, "r²SCAN": 2.46}, "agreement_of_the_functionals": {"formation_energy": "the same sign in all, with a spread of 0.36 eV, or 7% of its mean size"}, "relaxed_structure": {"HSE06": {"bonds_angstrom": {"Hf282": {"O154": 2.0, "O262": 2.03, "O264": 2.05, "O280": 2.1, "O155": 2.1, "O249": 2.22}, "Hf135": {"O260": 2.03, "O250": 2.03, "O262": 2.06, "O210": 2.12, "O205": 2.13, "O215": 2.3}, "Hf287": {"O160": 2.01, "O139": 2.03, "O215": 2.04, "O244": 2.08, "O205": 2.18, "O136": 2.6}}, "distances_across_the_vacancy_angstrom": {"Hf135–Hf287": {"now": 3.36, "clean": 3.12}, "Hf282–Hf135": {"now": 3.55, "clean": 3.29}, "Hf282–Hf287": {"now": 4.75, "clean": 4.09}}, "new_bonds_between_host_atoms_angstrom": {"N23–Hf206": 2.15, "O136–Hf287": 2.6, "Hf148–O182": 2.65, "O161–Hf266": 2.28, "Hf220–O233": 2.82, "Hf299–O312": 2.26}, "broken_bonds_angstrom": {"N23–Ta52": 2.92, "Ta130–O142": 3.0, "O169–Hf239": 2.94, "Hf201–O262": 3.03}, "largest_move_of_a_host_atom_angstrom": {"within 5 Å": 0.53, "beyond": 0.68}, "near_atoms_angstrom": {"Hf135": [1.87, 0.36, 0.79], "O262": [1.44, -1.07], "O215": [1.29, -1.7, -0.04], "Hf282": [-0.46, 1.17, -1.77], "O210": [0.28, 1.38, 1.74], "O154": [-1.12, -0.71, -1.98], "O160": [-1.31, -0.95, 2.05], "Hf287": [-0.02, -2.35, 1.4], "O205": [1.28, -0.91, 2.39], "O280": [-1.83, 2.2, -0.57], "O244": [-1.49, -2.61, -0.05], "O152": [-3.2, -0.26, 0.03], "Hf252": [-0.97, 2.93, 1.16], "O264": [0.46, 0.54, -3.48], "Hf220": [-2.88, -1.63, -1.32], "O284": [0.83, 3.5, 0.01], "Hf208": [-0.31, 0.22, 3.62], "O260": [2.9, 1.85, 1.71], "O250": [3.58, -0.62, 1.28], "O155": [-0.14, 3.11, -2.5], "O249": [-1.96, 1.77, -3.29], "O136": [2.03, -3.95, 1.31], "O139": [-0.5, -4.3, 1.67]}}, "r²SCAN": {"bonds_angstrom": {"Hf282": {"O154": 1.98, "O262": 2.03, "O264": 2.05, "O280": 2.09, "O155": 2.11, "O249": 2.25}, "Hf135": {"O250": 2.03, "O260": 2.03, "O262": 2.06, "O210": 2.11, "O205": 2.14, "O215": 2.29}, "Hf287": {"O160": 2.01, "O139": 2.03, "O215": 2.05, "O244": 2.08, "O205": 2.18, "O136": 2.59}}, "distances_across_the_vacancy_angstrom": {"Hf135–Hf287": {"now": 3.37, "clean": 3.13}, "Hf282–Hf135": {"now": 3.52, "clean": 3.27}, "Hf282–Hf287": {"now": 4.76, "clean": 4.1}}, "new_bonds_between_host_atoms_angstrom": {"N23–Hf206": 2.15, "O136–Hf287": 2.59, "Hf148–O182": 2.63, "Hf220–O233": 2.66, "Hf299–O312": 2.25}, "broken_bonds_angstrom": {"N23–Ta52": 2.93, "Ta130–O142": 3.01, "Hf163–O212": 3.1, "O169–Hf239": 2.98, "Hf201–O262": 2.92}, "largest_move_of_a_host_atom_angstrom": {"within 5 Å": 0.51, "beyond": 0.65}}}, "other_minima_without_the_electronic_search": {"HSE06": [{"eV_higher": 0.16, "spin_in_the_oxide_muB": 1.0}, {"eV_higher": 0.23}, {"eV_higher": 0.38, "spin_in_the_oxide_muB": 1.0}, {"eV_higher": 0.47, "spin_in_the_oxide_muB": 1.0}], "r²SCAN": [{"eV_higher": 0.22}, {"eV_higher": 0.26, "spin_in_the_oxide_muB": 1.0}, {"eV_higher": 0.39}]}, "electrons": {"HSE06": {"oxide_edges_nearest_the_defect_in_the_clean_stack_eV": {"valence": -3.98}, "those_edges_as_the_layer_of_defects_shifts_them_eV": {"valence": -4.2, "conduction": 1.35}, "peaks_that_it_adds_in_that_gap": [{"eV": 1.31, "state": "empty", "states_on_the_near_atoms": 1.5, "mostly_on": ["Hf282", "Hf135"]}], "bader_electrons_gained_by_the_electrode": 1.02, "bader_charges": {"Hf282": 2.71, "Hf135": 2.75, "Hf287": 2.74}, "their_changes_from_the_clean_stack": {"Hf282": -0.02, "Hf135": -0.02, "Hf287": -0.03}, "spin_on_the_near_atoms_muB": 0.0, "shift_of_the_oxide's_bands_eV_by_distance_from_that_interface": {"4 Å": -0.14, "8 Å": -0.27, "11 Å": -0.22, "13 Å": -0.13, "16 Å": -0.06}}, "LAK": {"oxide_edges_nearest_the_defect_in_the_clean_stack_eV": {"valence": -3.4}, "those_edges_as_the_layer_of_defects_shifts_them_eV": {"valence": -3.61, "conduction": 0.97}, "peaks_that_it_adds_in_that_gap": [{"eV": 0.85, "state": "empty", "states_on_the_near_atoms": 1.5, "mostly_on": ["Hf282", "Hf135"]}], "bader_electrons_gained_by_the_electrode": 1.01, "bader_charges": {"Hf282": 2.71, "Hf135": 2.76, "Hf287": 2.74}, "their_changes_from_the_clean_stack": {"Hf282": -0.02, "Hf135": -0.02, "Hf287": -0.04}, "spin_on_the_near_atoms_muB": 0.0, "shift_of_the_oxide's_bands_eV_by_distance_from_that_interface": {"4 Å": -0.13, "8 Å": -0.24, "11 Å": -0.22, "13 Å": -0.12, "16 Å": -0.05}}, "r²SCAN": {"oxide_edges_nearest_the_defect_in_the_clean_stack_eV": {"valence": -3.26}, "those_edges_as_the_layer_of_defects_shifts_them_eV": {"valence": -3.47, "conduction": 0.98}, "peaks_that_it_adds_in_that_gap": [{"eV": 0.92, "state": "empty", "states_on_the_near_atoms": 1.5, "mostly_on": ["Hf282", "Hf135"]}], "bader_electrons_gained_by_the_electrode": 0.98, "bader_charges": {"Hf282": 2.66, "Hf135": 2.71, "Hf287": 2.69}, "their_changes_from_the_clean_stack": {"Hf282": -0.02, "Hf135": -0.02, "Hf287": -0.03}, "spin_on_the_near_atoms_muB": 0.0, "shift_of_the_oxide's_bands_eV_by_distance_from_that_interface": {"4 Å": -0.12, "8 Å": -0.24, "11 Å": -0.21, "13 Å": -0.12, "16 Å": -0.05}}}, "run_times": ["search of the defect's forms with the learned potential PET-MAD, 5 runs (312 to 314 atoms): 170 to 618 s each on 16 vCPUs (AMD EPYC, Intel Xeon).", "relaxation with r²SCAN, 26 runs (312 to 314 atoms): 172 to 5,414 s each on 32 vCPUs (AMD EPYC, AMD EPYC 9755, Intel Xeon).", "single point with r²SCAN, 10 runs (312 to 314 atoms): 462 to 2,827 s each on 32 vCPUs (AMD EPYC, Intel Xeon).", "relaxations with a learned potential, and not DFT, 5 runs (312 to 314 atoms): 10 to 16 s each on one shared H100.", "relaxation with r²SCAN, 2 runs (312 to 313 atoms): 48 to 58 s each on one H100.", "single point with r²SCAN, 4 runs (312 atoms): 26 to 62 s each on one H100.", "single point with HSE06, 5 runs (312 to 314 atoms): 318 to 402 s each on one H200.", "relaxation with HSE06 (313 atoms): 64 s on one H200.", "single point with HSE06, 4 runs (312 to 313 atoms): 336 to 378 s each on one H100.", "relaxation with HSE06, 6 runs (312 to 313 atoms): 118 to 385 s each on one H100.", "single point with LAK, 5 runs (312 to 314 atoms): 1,444 to 3,982 s each on 32 vCPUs (AMD EPYC, Intel Xeon).", "single point with LAK, 3 runs (312 atoms): 70 to 76 s each on one H100.", "survey of an interstitial's places with the learned potential PET-MAD, 2 runs (314 atoms): 251 to 412 s each on 16 vCPUs (AMD EPYC).", "single point with PBEsol, 5 runs (312 to 314 atoms): 758 to 2,177 s each on 32 vCPUs (AMD EPYC)."]}